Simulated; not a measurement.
{"formula": "SrAu3Sn2", "space_group": "C2/m", "property": "plasma frequency and Fermi velocity", "method": {"name": "r²SCAN", "program": "The DFT code and BoltzTraP2 26.3.1", "known_error": "In our tests on 28 metals, its plasma frequencies missed the measured ones by 13% in the median and were mostly too high, most of all in the magnets Fe and FeSn, at 1.7 and 2.6 times the measured."}, "notes": ["BoltzTraP2 interpolated the bands from 4439 irreducible k-points. The sums over the Fermi surface are at 300 K, without spin–orbit coupling. The plasma frequency is Drude's, unscreened. All electrons are taken to have one mean free path λ, which isn't calculated. Correlations that make electrons heavier are left out."], "caution": "The crystal's structure or ground state is in some doubt; see the notes after the results.", "values": {"plasma_frequency_eV": 4.07, "rms_fermi_velocity_1e5_m_per_s": 6.87, "resistivity_times_mean_free_path_1e-16_ohm_m2": 21.8, "lowest_plasma_frequency_eV": 3.35, "highest_plasma_frequency_eV": 4.42, "resistivity_times_mean_free_path_along_best_axis_1e-16_ohm_m2": 19.1, "resistivity_times_mean_free_path_along_worst_axis_1e-16_ohm_m2": 29.9}, "structure": {"cell": {"a": 17.139, "b": 4.844, "c": 6.869, "beta": 103}, "sites": [["Sr", "4i", 0.1195, 0, 0.1648], ["Au", "4i", 0.0658, 0, 0.6747], ["Au", "4i", 0.3025, 0, 0.0715], ["Au", "4i", 0.3627, 0, 0.4932], ["Sn", "4i", 0.2297, 0, 0.6774], ["Sn", "4i", 0.4856, 0, 0.2239]], "relaxed_in": "r²SCAN", "starting_structure": "a calculated one from the Alexandria database"}, "ground_state": {"method": "r²SCAN", "program": "dft", "energy_above_hull_meV_per_atom": 36, "magnetic_order": "none"}, "notes_on_the_results": {"notes": ["The plasma frequency is 4.42 eV along b, 4.36 along [10−1] and 3.35 at 21° from the normal to the ab plane, with a root mean square of 4.07. On their own k-mesh, these sums have 0.31 states per eV and atom at the Fermi level.", "The resistivity times λ is 19.1 × 10⁻¹⁶ Ω m² along b, 19.3 at 4° from [10−1] and 29.9 at 24° from the normal to the ab plane, with a harmonic mean of 21.8.", "The remaining notes are on the crystal's structure and ground state.", "The crystal lies 36 meV per atom above another structure of this formula, one built by analogy with a form of BaAu₃Sn₂, in space group C2/m too but with its atoms arranged differently."]}, "run_times": {"this_property": ["r²SCAN single point with band energies, 13 runs (12 atoms, 196 k-points): from 19 s (bands at 80 k-points) to 56 s (bands at 1,110 k-points) on 16 vCPUs (AMD EPYC), summing to 9.2 min.", "BoltzTraP2, band interpolation and Boltzmann transport, 4 runs (12 atoms, 5 bands): from 4 s (80 irreducible k-points) to 17 s (1,675 irreducible k-points) on 4 vCPUs (AMD EPYC), summing to 31 s.", "BoltzTraP2, band interpolation and Boltzmann transport (12 atoms, 5 bands, 4,439 irreducible k-points): 41 s on 32 vCPUs (Intel Xeon).", "Together these used 2.9 vCPU-hours."]}}